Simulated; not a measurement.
{"formula": "NaAuF5", "space_group": "P-1", "property": "Bader charges", "method": {"name": "r²SCAN, with Bader's analysis of the density", "program": "our DFT code", "known_error": "In our tests on over 100 crystals, our DFT code's and VASP's mean charges of an element differed by 0.01 e in the median, and by about 0.3 e at most, in perchlorates, where our DFT code's match a calculation with all the electrons."}, "notes": ["Sites are numbered by element in the order of the structure's list, and are given only where an element's atoms differ by 0.05 e or more.", "A Bader charge is not an oxidation state: in a salt it's usually smaller, and in an alloy it also counts how the atoms share the space.", "Our own script averages the atoms' charges, and gives any maximum of the density on a bond between two like atoms of a non-metal or metalloid to those atoms.", "The values leave out spin–orbit coupling.", "The remaining notes are on the crystal's structure and ground state.", "In our tests on compounds of Rh, Ir, Pd, Pt or Au with oxygen or a halogen, the gap in r²SCAN was typically 30 to 50% narrower than HSE06's, which may itself be too wide.", "With spin–orbit coupling a gap in r²SCAN is usually too narrow, so it needn't be nearer the real one than the gap without."], "values": {"mean_charges_e": {"Na": 0.92, "Au": 1.88, "F": -0.56}, "charges_of_unlike_sites_e": {"Au1": 2.2, "Au2": 1.55, "F1": -0.54, "F2": -0.62, "F3": -0.52, "F4": -0.52, "F5": -0.61}, "mean_basin_volumes_Å3": {"Na": 8.6, "Au": 15.1, "F": 15.1}}, "structure": {"cell": {"a": 4.736, "b": 5.206, "c": 8.412, "alpha": 80.4, "beta": 89.01, "gamma": 77.99}, "sites": [["Na", "2i", 0.0322, 0.5254, 0.7139], ["Au", "1a", 0, 0, 0], ["Au", "1f", 0.5, 0, 0.5], ["F", "2i", 0.1404, 0.0808, 0.1936], ["F", "2i", 0.1285, 0.2195, 0.5353], ["F", "2i", 0.2204, 0.6438, 0.0496], ["F", "2i", 0.2928, 0.1361, 0.8744], ["F", "2i", 0.4407, 0.6909, 0.6485]], "relaxed_in": "r²SCAN", "starting_structure": "a calculated one from the Alexandria database"}, "ground_state": {"method": "r²SCAN", "program": "our DFT code", "energy_above_hull_meV_per_atom": 23, "magnetic_order": "none"}, "run_times": {"this_property": ["Our DFT code, r²SCAN single point with Bader charges (14 atoms, 196 k-points): 17 s on 16 vCPUs (Intel Xeon)."]}}